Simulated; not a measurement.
{"formula": "LaAmZr2O7", "space_group": "Imma", "property": "magnetic ordering temperature, exchange couplings and magnons", "method": {"name": "r²SCAN fit to collinear orders' energies, with a classical Monte Carlo", "program": "The DFT code and UppASD 6.0.2", "known_error": "Our tests had too few crystals with such spins to give its error."}, "notes": ["These values belong to the calculated collinear order, which may well not be the real one, and another order would have others.", "The couplings are from the energies of collinear orders, with the relaxed crystal held. 14 runs were made, in cells of up to 44 atoms. The k-meshes have 32 to 72 points.", "The Curie–Weiss temperature is much rougher than an ordering temperature, and can have the wrong sign where couplings compete.", "With the same couplings, quantum spins S would have mean-field and Curie–Weiss temperatures (S + 1)/S times as large as these classical ones.", "The remaining notes are on the crystal's structure and ground state.", "Nearly all the compounds of Am from which the hull is built are copies of like elements' compounds, so a missing competing phase is likelier than usual.", "A partly filled 5f shell has several states in r²SCAN, and a calculation can end in one that is up to 0.1 eV per atom above the lowest, with another gap and another ranking of the magnetic orders. In our tests against measurement, r²SCAN bound trivalent americium too weakly, by about 0.8 eV for each Am atom, and tetravalent by 0.4. So it can make americium divalent where it really isn't.", "The ground state's moments on americium are the spins alone, without the orbital moments that spin–orbit coupling brings. In trivalent americium, the usual kind, the orbital moment cancels the spin, so americium may really have no moment.", "r²SCAN puts the filled 5f levels of americium too high and the empty ones too low, so the real gap may be much wider than r²SCAN's, as it was by 1.5 to 2 eV in our tests of three dioxides.", "With spin–orbit coupling a gap in r²SCAN is usually too narrow, so it needn't be nearer the real one than the gap without.", "r²SCAN can choose the wrong magnetic order, or give one to a crystal that really has none."], "caution": "Some of these results are doubtful; see the notes after them.", "values": {"curie_temperature_K": null}, "structure": {"cell": {"a": 7.59, "b": 7.594, "c": 10.741}, "sites": [["La", "4a", 0, 0, 0], ["Am", "4c", 0.25, 0.25, 0.25], ["Zr", "4b", 0, 0, 0.5], ["Zr", "4d", 0.25, 0.25, 0.75], ["O", "4e", 0, 0.25, 0.1307], ["O", "4e", 0, 0.25, 0.4158], ["O", "4e", 0, 0.25, 0.8328], ["O", "16j", 0.2081, 0.041, 0.6255]], "relaxed_in": "r²SCAN", "starting_structure": "a guess, made by putting other elements into another crystal's structure, with its cell estimated from like compounds, by learned potentials and a fit to DFT's volumes"}, "ground_state": {"method": "r²SCAN", "program": "dft", "energy_above_hull_meV_per_atom": 2, "magnetic_order": "ferromagnetic", "kind_of_order_is_decided_in_this_method": false}, "notes_on_the_results": {"notes": ["Because of the f moments of Am, none of the figures below is given as a value.", "They are fitted to E = −Σ J e·e over pairs of unit vectors, so a positive J favours parallel spins. There are 6 couplings, out to 7.6 Å, which take in those of longer bonds. The fit misses the energies by 0.00 meV per spin, where those energies span 7.0 meV per spin. The spins are Am 6.0 μB, by the orders' net moments. Spin–orbit coupling is left out, and the functional describes the f moments of Am badly, so what follows may be far from the truth.", "The chief couplings in meV, each with the first atom's number of such neighbours: Am–Am +3.31 (2 at 3.79 Å), +0.01 (4 at 6.58 Å), +0.11 (2 at 7.59 Å), +0.06 (4 at 7.59 Å), +0.05 (2 at 7.59 Å), +0.03 (4 at 7.59 Å).", "All of one atom's couplings add up to: Am +7.30 meV.", "In the model this order is stable against every small turn, so no spiral, canting or other order lies lower.", "In a classical Monte Carlo (UppASD) it orders at 9.7 K, against 28 K in mean field. The Curie–Weiss temperature is +28 K for these classical spins.", "Magnons, by UppASD's linear spin-wave theory without anisotropy: their band is 4.6 meV wide, and the stiffness D of ħω = Dq² is 3.8 meV Å², the geometric mean of three principal values that run from 1.7 to 19. That is an exchange stiffness A of 0.06 pJ/m.", "The remaining notes are on the crystal's structure and ground state.", "The magnetic order is undecided, since the lowest states are too close to rank with confidence."]}, "run_times": {"this_property": ["r²SCAN single point, 14 runs (spin-polarised): from 20 s (22 atoms, 72 k-points) to 76 s (44 atoms, 32 k-points) on 16 vCPUs (Intel Xeon), summing to 12 min.", "UppASD, classical Heisenberg Monte Carlo temperature scan with the model's ground state and spin waves (2 spins and 18 couplings per cell, supercells of some thousands of spins): 15 s on 16 vCPUs (AMD EPYC).", "Together these used 3.3 vCPU-hours."]}}